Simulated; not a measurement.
{"formula": "SrGa7", "space_group": "C2/m", "property": "plasma frequency and Fermi velocity", "method": {"name": "r²SCAN", "program": "The DFT code and BoltzTraP2 26.3.1", "known_error": "In our tests on 28 metals, its plasma frequencies missed the measured ones by 13% in the median and were mostly too high, most of all in the magnets Fe and FeSn, at 1.7 and 2.6 times the measured."}, "notes": ["BoltzTraP2 interpolated the bands from 2532 irreducible k-points. The sums over the Fermi surface are at 300 K, without spin–orbit coupling. The plasma frequency is Drude's, unscreened. All electrons are taken to have one mean free path λ, which isn't calculated. Correlations that make electrons heavier are left out."], "values": {"plasma_frequency_eV": 4.24, "rms_fermi_velocity_1e5_m_per_s": 8.11, "resistivity_times_mean_free_path_1e-16_ohm_m2": 24.7, "lowest_plasma_frequency_eV": 2.59, "highest_plasma_frequency_eV": 6.06, "resistivity_times_mean_free_path_along_best_axis_1e-16_ohm_m2": 13.6, "resistivity_times_mean_free_path_along_worst_axis_1e-16_ohm_m2": 49.5}, "structure": {"cell": {"a": 10.751, "b": 6.846, "c": 4.982, "beta": 113.01}, "sites": [["Sr", "2a", 0, 0, 0], ["Ga", "2b", 0, 0.5, 0], ["Ga", "4i", 0.2566, 0, 0.7217], ["Ga", "8j", 0.1311, 0.3165, 0.6468]], "relaxed_in": "r²SCAN", "starting_structure": "a calculated one from the Alexandria database"}, "ground_state": {"method": "r²SCAN", "program": "dft", "energy_above_hull_meV_per_atom": 135, "magnetic_order": "none"}, "notes_on_the_results": {"notes": ["The plasma frequency is 6.06 eV at 13° from c, 3.22 at 13° from the normal to the bc plane and 2.59 along b, with a root mean square of 4.24. On their own k-mesh, these sums have 0.22 states per eV and atom at the Fermi level.", "The resistivity times λ is 13.6 × 10⁻¹⁶ Ω m² at 12° from c, 36.3 at 12° from the normal to the bc plane and 49.5 along b, with a harmonic mean of 24.7."]}, "run_times": {"this_property": ["r²SCAN single point with band energies, 7 runs (8 atoms, 256 k-points): from 11 s (bands at 138 k-points) to 39 s (bands at 2,532 k-points) on 16 vCPUs, summing to 2.1 min.", "BoltzTraP2, band interpolation and Boltzmann transport, 4 runs (8 atoms, 4 bands): from 9 s (138 irreducible k-points) to 56 s (2,532 irreducible k-points) on 4 vCPUs (AMD EPYC), summing to 90 s.", "Together these used 39 vCPU-minutes."]}}